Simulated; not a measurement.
{"formula": "CdGaSbSe", "space_group": "R3m", "property": "point defect", "of": {"defect": "Ga vacancy"}, "method": {"name": "r²SCAN+rVV10 supercell at one k-point, searched from several starting structures in PBEsol, corrected for its size, and set against HSE06's band edges", "program": "VASP 6.6.1, with our DFT code for the band edges and the permittivity, and pydefect 0.10.1 for the correction"}, "notes": ["Charges from +1 to −3 were calculated, in a supercell of 48 atoms whose images lie 11.4 Å apart. There, at one mean-value k-point, away from Γ, VASP relaxed 22 defect structures with PBEsol, and then, with r²SCAN+rVV10, the best at each charge that the defect held. A relaxation stops, often at its first step in the second functional, once it is predicted to gain under 4 meV more in the first or 8 meV in the second, and that gain is counted. One that runs out of steps may have up to 50 meV left. The size correction (after Kumagai and Oba) uses a static permittivity of 12.5 to 12.9 by axis.", "At a charge of −1 or above, the vacancy's holes can bond the anions around it in many ways. So further starting structures brought those anions together, or moved one towards the empty site. The most promising new structures, if any, were also relaxed in r²SCAN+rVV10, and count where it finds them clearly lower. A still lower one isn't ruled out.", "The remaining notes are on the crystal's structure and ground state.", "Without spin–orbit coupling, a narrow gap in r²SCAN+rVV10 of a compound of Sb, Te, Hg or Tl can be too wide as well as too narrow.", "With spin–orbit coupling a gap in r²SCAN+rVV10 is usually too narrow, so it needn't be nearer the real one than the gap without."], "caution": "Some of these results are doubtful; see the notes after them.", "structure": {"cell": {"a": 4.305, "c": 21.238}, "sites": [["Cd", "3a", 0, 0, 0], ["Ga", "3a", 0, 0, 0.4956], ["Sb", "3a", 0, 0, 0.8692], ["Se", "3a", 0, 0, 0.3799]], "relaxed_in": "r²SCAN+rVV10", "starting_structure": "a guess, made by putting other elements into a structure that a learned potential had relaxed, and scaling its cell"}, "values": {"host_band_gap_eV": 0.97, "stable_charges": [1, -1, -2], "further_charges_may_be_stable": true, "transition_levels": [{"charges": "+1/-1", "above_valence_band_eV": null, "below_conduction_band_eV": null}, {"charges": "-1/-2", "above_valence_band_eV": null, "below_conduction_band_eV": null}], "formation_energy_with_fermi_level_at_valence_band_top_eV": {"+1": 2.69, "-1": null, "-2": 3.13, "-3": 4.12}, "formation_energy_with_fermi_level_in_mid_gap_eV": 2.17, "growth_for_these_energies": {"favours_the_defect": "most", "chemical_potentials_from_elements_at_0_K_eV": {"Ga": -0.41}, "in_equilibrium_with": ["the phases into which the crystal would decompose, in its place", "elemental Sb", "solid GaSb from the Materials Project"]}, "opposite_growth": {"chemical_potentials_from_elements_at_0_K_eV": {"Ga": 0.0}, "in_equilibrium_with": ["the phases into which the crystal would decompose, in its place", "elemental Ga"], "adds_to_formation_energy_eV": 0.41}, "unpaired_electrons": {"+1": 0, "-1": 0, "-2": 1}}, "ground_state": {"method": "r²SCAN+rVV10", "program": "our DFT code", "energy_above_hull_meV_per_atom": 13, "magnetic_order": "none"}, "notes_on_the_results": {"notes": ["Aligned by the mean electrostatic potential, HSE06's valence-band top lies 0.16 eV below r²SCAN+rVV10's, and its conduction-band bottom 0.22 eV above r²SCAN+rVV10's, whose gap is 0.59 eV with the supercell's settings. These values leave out spin–orbit coupling, which narrows the ground state's gap by 0.20 eV. Unless it is said below, a deep level stays put while those edges move, so its depth changes by that edge's shift.", "At a charge of −1 the hole has a wide orbital made of the band's own states, so that hole's energy is counted from the valence-band top, and moves with it from r²SCAN to HSE06. It isn't clear whether one of its orbitals shifts with a band edge from r²SCAN to HSE06, which leaves its level (−1/−2) unsettled.", "At a charge of −2, with one unpaired electron and 37% of the atoms' spin on one Sb, its nearest Se (at first 2.46 Å away) moves about 0.1 Å inwards, and its 3 nearest Sb (at first 2.63 Å away) move by 0.3 to 0.5 Å inwards. At a charge of −1, its nearest Se (at first 2.46 Å away) moves about 0.15 Å inwards, and its 3 nearest Sb (at first 2.63 Å away) move about 0.45 Å inwards. At a charge of +1, one Sb atom nearby moves 1.5 Å towards the site, and then has 1 Se at 2.66 Å, 2 Ga at 2.97 Å and 2 Sb at 3.14 Å.", "These energies put the crystal 13 meV per atom above its competing phases of other formulas, which is within the functional's error, so it is taken as level with them, which narrows the chemical potentials' range or fixes them.", "At a charge of −1 the defect can capture an electron from the conduction-band bottom, which frees 0.68 eV. Its luminescence isn't settled, since its level (−1/−2) turns on whether one of its orbitals moves with a band edge, which is in doubt, so these numbers are only for information. The atoms then move, by 3.7 amu^½ Å in mass-weighted distance, and give 0.14 eV to phonons, so the emission peaks at 0.54 eV. By the forces that set off that motion, the phonons' mean energy is 18 meV, and so the Huang–Rhys factor is 7.9. That makes the band 0.12 eV wide at half its height in the cold, and 0.20 eV at 300 K. The two states' parabolas cross 0.53 eV up, which is the classical barrier to capture without light. Any error in HSE06's gap passes into these energies.", "The closed shell at a charge of −3 didn't come out stable, but may be, since in r²SCAN the size correction and the valence-band top's move to HSE06's come to over two thirds of its level's height.", "These numbers aren't settled, and are only for information. With the Fermi level at the valence-band top, the formation energy came out at 2.85 eV at a charge of −1. Counted from the valence-band top, the runs put the level (+1/−1) at 0.08 eV and the level (−1/−2) at 0.28 eV.", "The size correction reaches 1.5 eV, so the energy at a charge of −3 is less sure. Only the nearest neighbours are listed, so longer bonds may be left out."], "on_the_method": {"known_error": "This sort of defect wasn't checked systematically, but donors' levels deeper than 0.1 eV were 0.4 eV from measured ones on average, and anion vacancies' 0.6 eV; formation energies were 0.5 eV off for Schottky and Frenkel pairs, nearly all in halides, and a like calculation of neutral oxygen vacancies was 0.8 eV off."}}, "run_times": {"this_property": ["Our DFT code, r²SCAN single point, 2 runs (4 atoms): 6 s (108 k-points) and 8 s (392 k-points) on 4 vCPUs (AMD EPYC).", "Our DFT code, r²SCAN single point with band energies, 4 runs (4 atoms, 196 k-points): from 7 s (bands at 21 k-points) to 24 s (bands at 150 k-points) on 4 vCPUs (AMD EPYC), summing to 47 s.", "Our DFT code, HSE06 single point with band energies (4 atoms, 196 k-points, bands at 3 k-points): 65 s on 16 vCPUs (AMD EPYC).", "Our DFT code, r²SCAN single point with band energies (4 atoms, 196 k-points, bands at 4 k-points): 8 s on 4 vCPUs (AMD EPYC).", "Our DFT code, r²SCAN DFPT Γ-point phonons, permittivity and Born charges with their ground state (4 atoms, 392 k-points, further k-points of its own for the field's response): 49 s on 16 vCPUs (AMD EPYC).", "pydefect, finite-size charge corrections, 25 runs: 2 to 3 s each on 4 vCPUs (AMD EPYC), summing to 55 s.", "Its runs, timed or not, include those on the perfect crystal, and any on an element, but not those behind its hull of competing phases."]}}